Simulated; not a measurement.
{"formula": "BaMgIn6", "space_group": "P4/mmm", "property": "electric field gradients and quadrupole couplings", "method": {"name": "r²SCAN", "program": "dft", "known_error": "In our tests on 74 crystals, 83 quadrupole couplings of various elements lay typically 10% from the measured ones, and within 25% four times in five, though small ones can be far off."}, "notes": ["The gradients are for atoms at rest. Vzz is the tensor's principal value of largest size. A coupling is the size of eQVzz/h, for the isotope's tabulated quadrupole moment Q (Stone, IAEA, INDC(NDS)-0833, 2021). A site's number counts its element's sites in the structure's order.", "Spin–orbit coupling is left out, which can move the gradients at and beside In. In our tests it moved some heavy elements' by next to nothing, and Bi's in Bi₂Se₃ by over half."], "caution": "Some of these results are doubtful; see the notes after them.", "values": {"sites": {"Ba": {"Vzz_1e21_V_per_m2": -2.0, "asymmetry": 0.0, "isotope": "137Ba", "quadrupole_coupling_size_MHz": 11.4, "highest_NQR_line_MHz": 5.7}, "Mg": {"Vzz_1e21_V_per_m2": null}, "In1": {"Vzz_1e21_V_per_m2": -3.31, "asymmetry": 0.0, "Vzz_axis": "along c (towards a neighbouring In)", "isotope": "115In", "quadrupole_coupling_size_MHz": 61.8, "highest_NQR_line_MHz": 10.3}, "In2": {"Vzz_1e21_V_per_m2": -6.97, "asymmetry": 0.58, "Vzz_axis": "along c (towards a neighbouring In)", "isotope": "115In", "quadrupole_coupling_size_MHz": 130, "highest_NQR_line_MHz": 21.1}}}, "structure": {"cell": {"a": 5.169, "c": 8.684}, "sites": [["Ba", "1a", 0, 0, 0], ["Mg", "1b", 0, 0, 0.5], ["In", "2h", 0.5, 0.5, 0.162], ["In", "4i", 0, 0.5, 0.327]], "relaxed_in": "r²SCAN", "starting_structure": "a calculated one from the Alexandria database"}, "ground_state": {"method": "r²SCAN", "program": "dft", "energy_above_hull_meV_per_atom": 30, "magnetic_order": "none"}, "notes_on_the_results": {"notes": ["In 10²¹ V/m², Vzz comes out as −0.08 (asymmetry 0.00) at Mg. That isn't given as a value, since it changes much with the k-points.", "By Löwdin's projections, In1's p orbital along the axis of Vzz holds 0.72 electrons, and the two across it 0.71 each on average; In2's p orbital along the axis of Vzz holds 0.76 electrons, and the two across it 0.69 each on average. These counts move charge from anions to cations, so they compare only between sites with like neighbours, and to about 0.03 electron. In our tests an imbalance of under 0.2 electron followed the gradient poorly.", "At Ba, a coarser mesh of k-points may change the gradient by up to a quarter, or by 0.04 × 10²¹ V/m² where it is small."]}, "run_times": {"this_property": ["r²SCAN single point with electric field gradients (8 atoms, 1,690 k-points): 12 s on 16 vCPUs (AMD EPYC).", "r²SCAN single point with electric field gradients (8 atoms, 810 k-points): 21 s on 4 vCPUs (AMD EPYC).", "r²SCAN single point (8 atoms, 384 k-points): 18 s on 4 vCPUs (AMD EPYC).", "Together these used 5.8 vCPU-minutes."]}}